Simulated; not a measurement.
{"formula": "LaPdBi", "space_group": "F-43m", "property": "the elastic constants, and the bulk, shear and Young's moduli, in a hybrid", "method": {"name": "small strains in a hybrid, starting from the crystal as relaxed in B3LYP", "program": "dft", "run_in": "B3LYP", "as_run": ["The DFT code strained the relaxed crystal in B3LYP. Its stresses are corrected for a coarse k-mesh by runs of r²SCAN."], "in_general": "The crystal is strained slightly along each independent direction, in the hybrid that relaxed it and its own magnetic order. Each cell's atoms are relaxed on a coarse k-mesh, and r²SCAN's change of stress on a fine one corrects for that, except in a magnetic or correlated insulator, or where a strain nearly closes r²SCAN's gap. The moduli are Hill's means at 0 K. The DFT code relaxes the crystal and each strained cell's atoms, and gives the stresses. Our own scripts combine them and fit the constants.", "caveats": ["Those differ slightly, which adds to the error of any difference between the runs, and can by itself fail a check."]}, "notes": ["The DFT code strained the relaxed crystal in B3LYP. Its stresses are corrected for a coarse k-mesh by runs of r²SCAN."], "structure": {"cell": {"a": 7.03}, "sites": [["La", "4a", 0, 0, 0], ["Pd", "4c", 0.25, 0.25, 0.25], ["Bi", "4b", 0.5, 0.5, 0.5]], "relaxed_in": "B3LYP", "starting_structure": "a calculated one from the Materials Project"}, "values": {"bulk_modulus_in_GPa": 67, "shear_modulus_in_GPa": 31, "Young's_modulus_in_GPa": 81}, "notes_on_the_results": {"notes": ["Elastic constants in GPa (atoms relaxed under strains of about 1%): C₁₁ = 114, C₁₂ = 43.9, C₄₄ = 28.8.", "A polycrystal, by Hill's mean: bulk modulus 67.1 GPa, shear modulus 31.1 GPa, Young's modulus 80.7 GPa, Poisson's ratio 0.30.", "Held at the hybrid's lattice and not its own, and with its atoms relaxed, r²SCAN gives a bulk modulus of 61.1 GPa and a shear modulus of 30.3 GPa."]}, "run_times": {"this_calculation": ["r²SCAN relaxation in a fixed cell for the elastic constants (3 atoms, 15×15×15 k-mesh, 1 step): 35 s on 4 vCPUs (Intel Xeon).", "r²SCAN relaxation in a fixed cell for the elastic constants, 2 runs (3 atoms, 15×15×15 k-mesh, 5 steps): 44 to 65 s each on 16 vCPUs (AMD EPYC).", "B3LYP relaxation in a fixed cell for the elastic constants, 2 runs (3 atoms, 5×5×5 k-mesh, 3 steps): 16 to 18 s each on 16 vCPUs (AMD EPYC).", "r²SCAN single point for the elastic constants, 2 runs (3 atoms, 5×5×5 k-mesh): 3 to 14 s each on 4 vCPUs.", "r²SCAN single point for the elastic constants, 2 runs (3 atoms, 15×15×15 k-mesh): 71 to 78 s each on 4 vCPUs (Intel Xeon).", "Together these used 52 vCPU-minutes."]}}